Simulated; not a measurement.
{"fragment": "MoF5", "formula": "MoF5", "covered_by": "F*, 20 in the cell, or 14.8 a nm²", "face": "Mo₃Si(110)", "about": "Part of a network of reactions for the thermal atomic layer deposition of Mo3Si on itself. The slab was cut from the crystal at rev-vdW-DF2's lattice (a = 4.891 Å), and is 6.7 Å thick, with its lowest 44% of atoms held and Si outermost. In rev-vdW-DF2 it had the lowest surface energy of 15 endings of 5 low-index faces that aren't polar, each in its smallest cell, at chemical potentials midway between those of the film's equilibria with its two neighbouring solids. In rev-vdW-DF2's tests of this slab with Cl, CO and an adatom, a finer k-mesh than the energies' moved an energy of adsorption by up to 0.008 eV (0.5%), a wider cell (where the site was the same) by 0.005 eV (0.3%), and more held layers by 0.05 eV (3.1%), where the percentages are of those energies' mean size.", "method": "Plane-wave PAW DFT in our DFT code. rev-vdW-DF2 made the structures and vibrations, from starts that learned potentials proposed, and r²SCAN+rVV10, optB88-vdW and RPBE are single points on those structures. optB88-vdW is close kin to rev-vdW-DF2, so their agreement shows little. RPBE has no dispersion, so it binds large fragments too weakly, to the slab and to each other. A star marks what is adsorbed. Energies are electronic, with no zero-point energy unless they say so. PET-MAD ran with D3 dispersion. The slab is Mo48Si24, with its lowest 32 atoms held, in a cell of 1.35 nm² by 25 Å, with a dipole correction. Its k-mesh is 2×2 shifted for structures and 3×3 shifted for energies, which are extrapolated from a Gaussian smearing of 0.2 eV. Each energy had a search for lower electronic states. rev-vdW-DF2's also tested for a magnet, and the other methods have spin only where it found one. In a bond or a structure the slab's atoms are marked (s) and the layer's (l), and z is from the slab's highest atom under the layer alone. Atoms count as bonded within 1.22 times the sum of their covalent radii plus 0.1 Å, and hollows of different stacking aren't told apart. Wavenumbers are with the slab held still, so by the reduced mass the stretch of a bond to one of its atoms is too low, by up to about half where that atom is much the lighter. The layer is held still too, so the stretch of a heavy atom's bond to one of its light atoms can be several times too low. The layer's copies are spectators, and whatever the equation names is added to them. Every structure has that same count, which stay whole on the slab but are arranged anew, and its energy is taken against the layer alone, as its own search arranged it, which needn't be the lowest way. What is added can squeeze the spectators into the rest of a small cell, which can cost more than on a wide face at this coverage. Only a metal atom that is added, bare or in a complex, may bond to spectators, and not if one of its ligands is their like. Any other bond to one counts as another species, and so as another step. Whether such a layer would form, or last at a process's temperature, isn't tested here.", "the_layer_alone_in_rev-vdW-DF2": {"copies_by_their_bonds": {"F to 1 Mo and 1 Si": 13, "F to 1 Si": 7}, "it_rebuilds_the_face": "It moves atoms of the slab by up to about 1.2 Å."}, "known_errors": ["Against 9 binding energies of H, O and small molecules on Ru, Rh and Ir, derived from measurements, the mean absolute error was 0.33 eV (29% of the mean size) in rev-vdW-DF2, 0.49 (43%) in r²SCAN+rVV10, 0.33 (29%) in optB88-vdW and 0.29 (25%) in RPBE. In rev-vdW-DF2, all of them were too strong. RPBE's error is mostly that of NH₃ and two alkanes, which it binds too weakly or not at all. In rev-vdW-DF2, 7 differences between them of over 0.2 eV (0.61 on average) were 25% off, and 100% had the right sign. So rev-vdW-DF2 missed our pass mark (0.2 eV and 25%, with differences under 50% off and 85% right in sign). Trends between faces are barely tested. No measured case had a halogen, a precursor or a large ligand, or was on Mo or a compound.", "In all 26 whole reactions that were checked against tabulated enthalpies (of metal halides, carbonyls and RuO₄), all four methods put the way from the gaseous precursor to the film too far uphill, by a mean 1.6 to 1.9 eV a molecule (47% to 57% of the mean size). Their spread doesn't show this error, and how it's shared among the steps is unknown.", "That check is of clean faces. Among spectators only two values were checked, water's binding among O on Ru and CO's barrier to burning among O on Rh (with 0.44 of a layer, against the measured 0.5), and the mean absolute error was 0.18 eV (20% of the mean size) in rev-vdW-DF2, 0.33 (37%) in r²SCAN+rVV10, 0.18 (21%) in optB88-vdW and 0.27 (30%) in RPBE. These are too few for a pass.", "A lower arrangement may exist. A fragment that is no step's reactant has seldom had such a start.", "Of 161 random states and tops on covered faces, a search twice as long from another seed found one lower by over 0.1 eV for 29 (18%), by 1.12 eV at most, and only a higher one for 25. It found one for 1 of the 2 that had none.", "In 14 random cases with no spin in the narrower cells, VASP's r²SCAN+rVV10 gave the saddles' heights over their two ends within 0.008 eV of this program's on average (1.0% of their mean size), and 0.04 eV at worst."], "search": "The learned potential PET-MAD relaxed 112 starts, and then 96 changes to the lowest. The starts brought the free molecule down onto the layer or into a hole in it, or took its poses from the clean face, so a lower form may lie behind a barrier. Some were set aside, as it bonded to a spectator (52 starts); one of the slab's atoms left its site (22 starts); it broke up (2 starts); a spectator rose out of contact with the slab (1 start). Another learned potential relaxed the lowest again. DFT relaxed 6 of the proposed structures.", "reaction": "MoF5(g) → MoF5*", "its_energy_eV": {"covered": {"rev-vdW-DF2": -0.75, "r²SCAN+rVV10": -1.12, "optB88-vdW": -0.96, "RPBE": 0.24, "range": "1.36 eV, 177% of their mean size (0.37 eV without RPBE)", "signs": "differ, but only by RPBE's"}, "clean": {"rev-vdW-DF2": -2.89, "r²SCAN+rVV10": -3.13, "optB88-vdW": -2.91, "RPBE": -1.48}}, "rise_from_the_clean_face_eV": {"rev-vdW-DF2": 2.14, "r²SCAN+rVV10": 2.0, "optB88-vdW": 1.95, "RPBE": 1.72, "range": "0.42 eV, 22% of their mean size (0.19 eV without RPBE)", "signs": "agree"}, "in_rev-vdW-DF2": {"bonded": "F to 1 Mo", "bonded_on_the_clean_face": "Mo to 3 Mo and 3 Si; F to 1 Mo; F to 1 Si (×3)", "bonds_to_the_slab_Å": {"F2–Mo(s)": [2.09]}, "own_bonds_Å": {"Mo1–F2": 2.1, "Mo1–F3": 1.83, "Mo1–F4": 1.83, "Mo1–F5": 1.82, "Mo1–F6": 1.86}, "bader_charge_e": -0.25, "bader_charges_e": {"Mo1": 2.6, "F2": -0.7, "F3": -0.53, "F4": -0.54, "F5": -0.52, "F6": -0.55}, "work_function_eV": {"the_layer_alone": 6.29, "with_it": 6.27}, "moment_of_the_cell_μB": 1.38, "wavenumbers_cm-1": "26 34 49 81 105 107 122 144 209 218 225 235 251 398 651 670 691 694", "to_the_nearest_spectators_Å": ["F5–F(l) 2.56", "F3–F(l) 2.63", "F4–F(l) 2.74"], "structure_Å": "Mo1 0.00 0.00 2.85; F2 0.11 -0.48 0.81; F3 1.83 0.01 2.86; F4 -1.04 1.41 2.32; F5 -0.84 -1.56 3.28; F6 -0.06 0.56 4.63; Mo(s) -0.01 -0.73 -1.27; F(l) -0.90 -3.09 1.24; F(l) 2.52 0.55 0.38; F(l) -2.89 1.48 0.30"}, "notes": ["MoF5* is bound differently on the clean face (Mo to 3 Mo and 3 Si; F to 1 Mo; F to 1 Si (×3)), so the two faces' values are of unlike states."], "doubts": ["Some of these results are doubtful; see the notes after them."], "notes_on_the_results": {"doubts": ["MoF5*, with the layer, moves an atom of the slab by about 1.15 Å, so it doesn't simply lie on the face as that was cut.", "In rev-vdW-DF2 1 of 6 starts of MoF5* didn't stay as they were. The lowest of those became MoF4* + F*, 1.02 eV above the given state, which may be short-lived.", "In rev-vdW-DF2 1 of 4 starts of MoF5* on the clean face didn't stay as they were. The lowest of those became MoF4* + F*, 0.06 eV above the given state, which may be short-lived."]}, "run_times": ["a search for a fragment's layers with the learned potential PET-MAD (104 atoms): 5,550 s on 16 vCPUs (AMD EPYC).", "anneals by molecular dynamics, and relaxations with a learned potential, and not DFT (92 atoms): 136 s on one shared H100.", "relaxations with a learned potential, and not DFT, 2 runs (92 to 98 atoms): 2 s each on one shared H100.", "rev-vdW-DF2 relaxation of a slab in our DFT code, 11 runs (92 to 98 atoms): 102 to 700 s each on 16 vCPUs (AMD EPYC, Intel Xeon).", "rev-vdW-DF2 single point on a slab in our DFT code, with a search for lower electronic states, 4 runs (92 to 98 atoms): 50 to 1,003 s each on 16 vCPUs (AMD EPYC, Intel Xeon).", "a search for a fragment's poses with the learned potential PET-MAD (78 atoms): 1,354 s on 16 vCPUs (AMD EPYC).", "a search for a fragment's poses among spectators with the learned potential PET-MAD (98 atoms): 1,519 s on 16 vCPUs (AMD EPYC).", "r²SCAN+rVV10 single point on a slab in our DFT code, with a search for lower electronic states, 2 runs (92 to 98 atoms): 194 to 395 s each on 16 vCPUs (AMD EPYC).", "optB88-vdW single point on a slab in our DFT code, with a search for lower electronic states, 2 runs (92 to 98 atoms): 208 to 876 s each on 16 vCPUs (Intel Xeon).", "RPBE single point on a slab in our DFT code, with a search for lower electronic states, 2 runs (92 to 98 atoms): 86 to 224 s each on 16 vCPUs (AMD EPYC, Intel Xeon).", "rev-vdW-DF2 force constants of an adsorbate by finite differences in our DFT code (98 atoms): 2,745 s on 16 vCPUs (Intel Xeon)."]}